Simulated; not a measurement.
{"formula": "ScZrCoIr", "space_group": "F-43m", "property": "orbital make-up of the electronic states", "method": {"name": "r²SCAN, with Löwdin's projections of the states", "program": "our DFT code", "known_error": "In our tests on 61 crystals, our DFT code and VASP agreed within 0.05 eV on a centre and 1 point on a share nine times in ten, but another choice of orbitals often changes a share by 10 to 60% of itself, and typically moves a centre by 0.1 eV, or by 0.3 for an early metal's d and 0.7 for a metal's p."}, "notes": ["Our DFT code projects the states on free atoms' orbitals, made orthogonal by Löwdin's method, and our own script averages over energy, so counts and shares are approximate.", "A shell's centre is the mean energy of the middle 80% of its filled states, over all its element's atoms, and its marks are the means around their 10% and 90% points. Its count includes its share of the bonds, so a formally empty shell has one too.", "Energies are from the Fermi level, and states are counted down to −12 eV, or −17 for Sc 3d and Zr 4d. A shell may have gaps between its marks, so its centre is a mean and needn't be a level. Weight in a distant band can pull a mark far out, and the centre too.", "Densities of states are of both spins, and are converged to about 5%, except beside narrow peaks and in dips. Those at the Fermi level are averaged over about 0.1 eV, so beside a steep edge they take in its tail.", "The rest of the states lies in shells that aren't named, such as most elements' outer s, or in no orbital, as between the atoms. Most metals' empty p shells aren't projected on, so their neighbours' counts and shares take in part of that weight.", "The d shell of Sc is wide enough to take in part of the neighbours' states, so its weight in the filled states and at the Fermi level can be too high.", "These states are calculated without spin–orbit coupling, which would split Ir 5d.", "The remaining notes are on the crystal's structure and ground state.", "r²SCAN can give a metal moments that are too large, or that the real one lacks, and can choose the wrong order."], "structure": {"cell": {"a": 6.455}, "sites": [["Sc", "4a", 0, 0, 0], ["Zr", "4b", 0.5, 0.5, 0.5], ["Co", "4c", 0.25, 0.25, 0.25], ["Ir", "4d", 0.75, 0.75, 0.75]], "relaxed_in": "r²SCAN", "starting_structure": "a calculated one from the Alexandria database"}, "values": {"filled_shells": {"Sc 3d": {"electrons_per_atom": 1.9, "centre_eV": -2.57, "lower_mark_eV": -4.6, "upper_mark_eV": -0.7}, "Zr 4d": {"electrons_per_atom": 3.1, "centre_eV": -2.8, "lower_mark_eV": -4.7, "upper_mark_eV": -0.7}, "Co 3d": {"electrons_per_atom": 7.8, "centre_eV": -2.23, "lower_mark_eV": -3.8, "upper_mark_eV": -1.2}, "Ir 5d": {"electrons_per_atom": 8.0, "centre_eV": -3.38, "lower_mark_eV": -4.4, "upper_mark_eV": -2.0}}, "states_at_the_fermi_level_per_eV_per_atom": 0.33, "mean_states_per_eV_per_atom_in_ranges_from_the_fermi_level": {"−1.5 to 0 eV": 0.69, "−0.3 to 0 eV": 0.39, "0 to 0.3 eV": 0.36, "0 to 1.5 eV": 0.76}, "shares_at_the_fermi_level_percent": {"Zr 4d": 33, "Sc 3d": 17, "Ir 5d": 13, "Co 3d": 9, "the rest": 28}, "states_at_the_fermi_level_per_eV_per_atom_of_its_element": {"Sc 3d": 0.23, "Zr 4d": 0.42, "Co 3d": 0.12, "Ir 5d": 0.17}}, "ground_state": {"method": "r²SCAN", "program": "our DFT code", "energy_above_hull_meV_per_atom": 0, "magnetic_order": "ferromagnetic"}, "notes_on_the_results": {"notes": ["Within 1.5 eV of the Fermi level the density of states, per eV and atom and averaged over about 0.1 eV, is highest (1.59) at the lower end of that range. Within 1.5 eV of the Fermi level it is lowest (0.31) at +0.05 eV."]}, "run_times": {"this_property": ["Our DFT code, r²SCAN single point with density of states (4 atoms, 10×10×10 k-mesh, 18×18×18 k-mesh for the density of states, spin-polarised): 36 s on 4 vCPUs (AMD EPYC)."]}}